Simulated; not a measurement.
{"formula": "MnRhGeO6", "space_group": "P4_2nm", "property": "magnetocrystalline anisotropy and orbital moments", "method": {"name": "r²SCAN with spin–orbit coupling, by second variation with a local stand-in for r²SCAN's exchange–correlation kernel in the spins' response", "program": "dft", "known_error": "Our tests hardly cover such a crystal, and so don't give its error."}, "notes": ["Orbital moments are means over a site's atoms, within atomic spheres, in second variation, and positive where parallel to the atom's spin.", "With 4d and 5d ions we have set three insulators against measurements, whose sizes are uncertain by a factor of two or three. For SrRu₂O₆ and NaOsO₃ r²SCAN gave the measured easy axis, but a smaller size, by up to about five times, or fifteen with canting left out. For (NH₄)₂ReF₆, with rubidium standing in for its ammonium, it gave about twice the size that a powder's susceptibility suggests, and the other sign.", "The finest k-mesh has 2,916 points, with 103 empty bands and a smearing of 0.05 eV.", "The anisotropy is for 0 K, and includes the dipolar energy. We haven't tested the orbital moments against measurements.", "An element's sites are numbered as they come in the structure.", "The remaining notes are on the crystal's structure and ground state.", "r²SCAN+U can choose the wrong magnetic order, or give one to a crystal that really has none."], "caution": "Some of these results are doubtful; see the notes after them.", "values": {"anisotropy_constant_MJ_per_m3": -0.25, "anisotropy_energy_meV_per_magnetic_atom": -0.14, "easy_plane_at_right_angles_to": "c", "direction_is_clear_of_the_known_error": null, "field_that_turns_it_out_of_the_plane_T": 2.4, "spin_magnetisation_T": 0.27, "orbital_moments_μB": {"spins along c": {"Mn": -0.016, "Rh": 0.048, "O1": 0.004}, "spins along a": {"Mn": -0.018, "Rh": 0.042, "O1": 0.002}}}, "structure": {"cell": {"a": 4.432, "c": 8.874}, "sites": [["Mn", "2a", 0, 0, 0], ["Rh", "2a", 0, 0, 0.3325], ["Ge", "2a", 0, 0, 0.6649], ["O", "4c", 0.1894, 0.1894, 0.8312], ["O", "4c", 0.1971, 0.1971, 0.5055], ["O", "4c", 0.199, 0.199, 0.1593]], "relaxed_in": "r²SCAN+U (U = 1.7 eV on Mn)", "starting_structure": "a calculated one from the Alexandria database"}, "ground_state": {"method": "r²SCAN+U", "program": "dft", "energy_above_hull_meV_per_atom": 37, "magnetic_order": "ferrimagnetic"}, "notes_on_the_results": {"notes": ["These values may be far off, even in sign, since it is an insulator whose Rh has 3 of one spin's d orbitals, and 2 of the other's, over 80% full.", "Spin–orbit coupling is added to the collinear state by second variation. In r²SCAN the spin moments within atomic spheres are Mn 2.47, Rh −0.45, O1 −0.08, O2 −0.03 μB. This calculation leaves out the U, so its moments and gap differ from the ground state's. The magnetic atoms are taken to be those of Mn. Without spin–orbit coupling, and on a rough k-mesh, the gap is about 0.2 eV.", "The spins come out lying in the plane at right angles to c. Along c they cost 0.137 meV per magnetic atom more, so K = −0.252 MJ/m³, to within about 0.016 from the k-points and their smearing. In our tests on insulators semilocal functionals have missed by as much as this K, so which direction is easiest is in some doubt.", "In meV per magnetic atom, the energy along a less that along c is made of −0.125 from spin–orbit coupling in second variation and −0.012 from the dipolar fields of every atom's moment, an anion's too (without a sample's shape). Half the change in each element's spin–orbit energy is Mn −0.054, Rh −0.135, Ge +0.003, O −0.005. That splits what two elements cause together equally between them, and would add up to the first part if second order were exact. Here the shares add up to −0.191, which is far from it, so they are at best a rough guide to which element causes the anisotropy.", "As a magnet it has no easy axis, and so no magnetic hardness.", "The DFT code's own check of how the spins respond is poor here, so second variation may be far off a self-consistent result.", "The remaining notes are on the crystal's structure and ground state.", "The crystal has moments on Rh, which has no U, and in our tests on such compounds so narrow a gap in r²SCAN+U was typically a seventh of HSE06's.", "The ground state leaves out spin–orbit coupling, which is strong on Rh, and can change or remove the moments, and with them the order and any gap."]}, "run_times": {"this_property": ["r²SCAN single point with force-theorem magnetic anisotropy (18 atoms, 108 k-points, spin-polarised): 77 s on 4 vCPUs (AMD EPYC).", "r²SCAN single point with force-theorem magnetic anisotropy, 2 runs (18 atoms, 108 k-points, spin-polarised): 1.8 min (864-point k-mesh for the non-self-consistent bands) and 3.0 min (2,916-point k-mesh for the non-self-consistent bands) on 16 vCPUs (AMD EPYC).", "pymatgen, Ewald sums of magnetic dipoles: 1 s on 4 vCPUs (Intel Xeon).", "Together these used 81 vCPU-minutes."]}}